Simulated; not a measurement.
{"fragment": "SiH4", "formula": "SiH4", "covered_by": "acac*, 4 in the cell, or 2.5 a nm²", "abbreviations": {"acac": "acetylacetonate, C5H7O2"}, "face": "Ru(0001)", "about": "Part of a network of reactions for the thermal atomic layer deposition of Ru on itself. The slab was cut from the crystal at rev-vdW-DF2's lattice (a = 2.711, c = 4.276 Å), and is 6.4 Å thick, with its lowest 50% of atoms held. In rev-vdW-DF2's tests of this slab with Cl, CO and an adatom, a finer k-mesh than the energies' moved an energy of adsorption by up to 0.01 eV (0.5%), a wider cell (where the site was the same) by 0.01 eV (0.6%), and more held layers by 0.07 eV (3.3%), where the percentages are of those energies' mean size.", "method": "Plane-wave PAW DFT in our DFT code. rev-vdW-DF2 made the structures and vibrations, from starts that learned potentials proposed, and r²SCAN+rVV10, optB88-vdW and RPBE are single points on those structures. optB88-vdW is close kin to rev-vdW-DF2, so their agreement shows little. RPBE has no dispersion, so it binds large fragments too weakly, to the slab and to each other. A star marks what is adsorbed. Energies are electronic, with no zero-point energy unless they say so. PET-MAD ran with D3 dispersion. The slab is Ru100, with its lowest 50 atoms held, in a cell of 1.59 nm² by 27.5 Å, with a dipole correction. Its k-mesh is 2×2 shifted for structures and 3×3 shifted for energies, which are extrapolated from a Gaussian smearing of 0.2 eV. Each energy had a search for lower electronic states. rev-vdW-DF2's also tested for a magnet, and the other methods have spin only where it found one. In a bond or a structure the slab's atoms are marked (s) and the layer's (l), and z is from the slab's highest atom under the layer alone. Atoms count as bonded within 1.22 times the sum of their covalent radii plus 0.1 Å, and hollows of different stacking aren't told apart. Wavenumbers are with the slab held still, so by the reduced mass the stretch of a bond to one of its atoms is too low, by up to about half where that atom is much the lighter. The layer is held still too, so the stretch of a heavy atom's bond to one of its light atoms can be several times too low. The layer's copies are spectators, and whatever the equation names is added to them. Every structure has that same count, which stay whole on the slab but are arranged anew, and its energy is taken against the layer alone, as its own search arranged it, which needn't be the lowest way. What is added can squeeze the spectators into the rest of a small cell, which can cost more than on a wide face at this coverage. Only a metal atom that is added, bare or in a complex, may bond to spectators, and not if one of its ligands is their like. Any other bond to one counts as another species, and so as another step. Whether such a layer would form, or last at a process's temperature, isn't tested here.", "the_layer_alone_in_rev-vdW-DF2": {"copies_by_their_bonds": {"C to 1 Ru (×2); O to 1 Ru (×2)": 2, "C to 1 Ru (×3); O to 1 Ru; O to 2 Ru": 1, "C to 1 Ru; H to 1 Ru (×2); O to 1 Ru (×2)": 1}}, "known_errors": ["Against 9 binding energies of H, O and small molecules on Ru, Rh and Ir, derived from measurements, the mean absolute error was 0.33 eV (29% of the mean size) in rev-vdW-DF2, 0.49 (43%) in r²SCAN+rVV10, 0.33 (29%) in optB88-vdW and 0.29 (25%) in RPBE. In rev-vdW-DF2, all of them were too strong. RPBE's error is mostly that of NH₃ and two alkanes, which it binds too weakly or not at all. In rev-vdW-DF2, 7 differences between them of over 0.2 eV (0.61 on average) were 25% off, and 100% had the right sign. So rev-vdW-DF2 missed our pass mark (0.2 eV and 25%, with differences under 50% off and 85% right in sign). Trends between faces are barely tested. No measured case had a halogen, a precursor or a large ligand, or was on Mo or a compound.", "That check is of clean faces. Among spectators only two values were checked, water's binding among O on Ru and CO's barrier to burning among O on Rh (with 0.44 of a layer, against the measured 0.5), and the mean absolute error was 0.18 eV (20% of the mean size) in rev-vdW-DF2, 0.33 (37%) in r²SCAN+rVV10, 0.18 (21%) in optB88-vdW and 0.27 (30%) in RPBE. These are too few for a pass.", "A lower arrangement may exist. A fragment that is no step's reactant has seldom had such a start.", "Of 161 random states and tops on covered faces, a search twice as long from another seed found one lower by over 0.1 eV for 29 (18%), by 1.12 eV at most, and only a higher one for 25. It found one for 1 of the 2 that had none.", "In 14 random cases with no spin in the narrower cells, VASP's r²SCAN+rVV10 gave the saddles' heights over their two ends within 0.008 eV of this program's on average (1.0% of their mean size), and 0.04 eV at worst."], "search": "The learned potential PET-MAD relaxed 56 starts, and then 48 changes to the lowest. The starts brought the free molecule down onto the layer or into a hole in it, so a lower form may lie behind a barrier. Some were set aside, as it broke up (19 starts). Another learned potential relaxed the lowest again. DFT relaxed 6 of the proposed structures.", "reaction": "SiH4(g) → SiH4*", "its_energy_eV": {"covered": {"rev-vdW-DF2": -0.25, "r²SCAN+rVV10": -0.26, "optB88-vdW": -0.32, "RPBE": 0.12, "range": "0.44 eV, 185% of their mean size (0.07 eV without RPBE)", "signs": "differ, but only by RPBE's"}}, "entrance": "PET-MAD pressed the molecule through the layer onto the slab and lifted it off in several ways, and DFT relaxed only the highest point of the lowest one or two, with the height of its centre held and springs that keep its bonds from stretching far, which can raise it. A point whose layer then moved by over 0.8 Å is passed over, so the easiest way in may be lower. It lay 6.2 Å from the slab, and at 0.21 eV against the free molecule in rev-vdW-DF2. It was still 1.3 Å above the layer there, so that energy probably comes from bending the molecule or rearranging the layer, which weren't told apart. It may be a real cost of getting ready to bind, or may be the search's. The layer moved by up to 0.8 Å in that relaxation, so a point further in may lie higher.", "in_rev-vdW-DF2": {"bonded": "it lies clear of the slab", "bonds_to_the_slab_Å": "none, and the nearest contact is 4.83 Å", "own_bonds_Å": {"Si1–H2": 1.49, "Si1–H3": 1.49, "Si1–H4": 1.49, "Si1–H5": 1.49}, "bader_charge_e": 0.01, "bader_charges_e": {"Si1": 2.62, "H2": -0.67, "H3": -0.65, "H4": -0.65, "H5": -0.64}, "work_function_eV": {"the_layer_alone": 3.63, "with_it": 3.72}, "wavenumbers_cm-1": "43 54 72 133 135 149 876 886 891 944 949 2157 2167 2179 2193", "to_the_nearest_spectators_Å": ["Si1–H(l) 3.21", "Si1–H(l) 3.23", "Si1–H(l) 3.31"], "structure_Å": "Si1 0.00 0.00 5.26; H2 -0.05 -0.06 6.75; H3 1.14 -0.85 4.79; H4 0.23 1.41 4.85; H5 -1.28 -0.50 4.69; H(l) 0.22 -2.44 3.18; H(l) 2.46 1.07 3.47; H(l) -2.15 2.03 3.77"}, "notes": ["On the clean face it relaxed to SiH2* + 2 H*.", "Some of the clean face's values are from a cell of another width."], "doubts": ["Some of these results are doubtful; see the notes after them."], "notes_on_the_results": {"doubts": ["In rev-vdW-DF2 5 of 6 starts of SiH4* didn't stay as they were. The lowest of those became SiH3* + H*, 2.14 eV below the given state, which may be short-lived.", "On PET-MAD 19 of 56 starts of SiH4* broke up, so it may split where it reaches the slab, as most of those starts put it in a ready hole in the layer. Its state is only the lowest that stayed whole."]}, "run_times": ["a search for a fragment's layers with the learned potential PET-MAD (226 atoms): 8,138 s on 16 vCPUs (AMD EPYC).", "anneals by molecular dynamics, and relaxations with a learned potential, and not DFT (156 atoms): 108 s on one shared H100.", "relaxations with a learned potential, and not DFT, 2 runs (156 to 161 atoms): 3 to 4 s each on one shared H100.", "rev-vdW-DF2 relaxation of a slab in our DFT code, 10 runs (156 to 161 atoms): 301 to 1,870 s each on 16 vCPUs (AMD EPYC, Intel Xeon).", "a run of our DFT code that needed more memory, 3 runs (156 to 161 atoms): 382 to 502 s each on 16 vCPUs (AMD EPYC, Intel Xeon).", "rev-vdW-DF2 single point on a slab in our DFT code, with a search for lower electronic states, 3 runs (156 to 161 atoms): 504 to 688 s each on 32 vCPUs (AMD EPYC).", "a search for a fragment's poses with the learned potential PET-MAD (105 atoms): 197 s on 16 vCPUs (AMD EPYC).", "a search for a fragment's poses among spectators with the learned potential PET-MAD (161 atoms): 2,058 s on 16 vCPUs (Intel Xeon).", "r²SCAN+rVV10 single point on a slab in our DFT code, with a search for lower electronic states, 3 runs (156 to 161 atoms): 424 to 544 s each on 16 vCPUs (AMD EPYC).", "optB88-vdW single point on a slab in our DFT code, with a search for lower electronic states, 3 runs (156 to 161 atoms): 173 to 746 s each on 16 vCPUs (AMD EPYC, Intel Xeon).", "RPBE single point on a slab in our DFT code, with a search for lower electronic states, 3 runs (156 to 161 atoms): 126 to 290 s each on 16 vCPUs (AMD EPYC, Intel Xeon).", "rev-vdW-DF2 single point on a slab in our DFT code, with a search for lower electronic states (156 atoms): 129 s on 16 vCPUs (AMD EPYC).", "rev-vdW-DF2 force constants of an adsorbate by finite differences in our DFT code (161 atoms): 1,374 s on 16 vCPUs (AMD EPYC).", "rev-vdW-DF2 relaxation with a molecule's height held in our DFT code, with the learned potential PET-MAD choosing the steps, 2 runs (161 atoms): 276 to 397 s each on 16 vCPUs (AMD EPYC)."]}